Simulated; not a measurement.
{"formula": "GaO", "space_group": "P4_12_12", "property": "point defect", "of": {"defect": "interstitial H"}, "method": {"name": "r²SCAN supercell at one k-point, searched from several starting structures in PBEsol, corrected for its size, and set against HSE06's band edges", "program": "VASP 6.6.1, with our DFT code for the band edges and the permittivity, and pydefect 0.10.1 for the correction", "known_error": "Hydrogen's levels were 0.07 eV from measured ones on average in eight semiconductors, though in wide gaps it came out deep where a shallow state is also seen; formation energies were 0.5 eV off for Schottky and Frenkel pairs, nearly all in halides, and a like calculation of neutral oxygen vacancies was 0.8 eV off."}, "notes": ["Charges from +1 to −1 were calculated, in a supercell of 64 atoms whose images lie 10.7 Å apart. There, at one mean-value k-point, away from Γ, VASP relaxed 13 defect structures with PBEsol, and then, with r²SCAN, the best at each charge that the defect held. A relaxation stops, often at its first step in the second functional, once it is predicted to gain under 4 meV more in the first or 8 meV in the second, and that gain is counted. One that runs out of steps may have up to 50 meV left. The size correction (after Kumagai and Oba) uses a static permittivity of 6.7 to 7.2 by axis.", "The remaining notes are on the crystal's structure and ground state.", "The crystal lies 61 meV per atom above another structure of this formula, one from our own calculations in space group Pbca.", "The gap in r²SCAN is typically 20 to 30% too narrow, by our tests."], "caution": "Some of these results are doubtful; see the notes after them.", "values": {"host_band_gap_eV": 4.86, "stable_charges": [1, -1], "transition_levels": [{"charges": "+1/-1", "above_valence_band_eV": 2.75, "below_conduction_band_eV": 2.11}], "formation_energy_with_fermi_level_at_valence_band_top_eV": {"+1": -0.71, "-1": 4.79}, "formation_energy_with_fermi_level_in_mid_gap_eV": 1.72, "growth_for_these_energies": {"favours_the_defect": "most", "chemical_potentials_from_elements_at_0_K_eV": {"H": -0.71}, "in_equilibrium_with": ["H₂ gas at 1000 K and 1 bar"]}}, "structure": {"cell": {"a": 5.351, "c": 8.961}, "sites": [["Ga", "8b", 0.0532, 0.1641, 0.1523], ["O", "8b", 0.0587, 0.7375, 0.4604]], "relaxed_in": "r²SCAN", "starting_structure": "a calculated one from the Alexandria database"}, "ground_state": {"method": "r²SCAN", "program": "our DFT code", "energy_above_hull_meV_per_atom": 61, "magnetic_order": "none"}, "notes_on_the_results": {"notes": ["Aligned by the mean electrostatic potential, HSE06's valence-band top lies 0.42 eV below r²SCAN's, and its conduction-band bottom 0.36 eV above r²SCAN's, whose gap is 4.08 eV with the supercell's settings. Unless it is said below, a deep level stays put while those edges move, so its depth changes by that edge's shift.", "The level (+1/−1) takes more than one electron at once (negative U), and there the charge 0 lies 0.58 eV higher with its electron self-trapped (and its self-interaction taken out).", "At a charge of +1, it has 1 O at 0.96 Å. At a charge of −1, it has 1 Ga at 1.63 Å.", "These further numbers aren't settled. The distortion that traps the electron costs 1.62 eV, so that its light would peak at 1.71 eV.", "With the Fermi level at the valence-band top, the formation energy is 2.62 eV at a charge of 0. By these runs that charge is never stable.", "H₂ is taken as no richer than at 1000 K and 1 bar, and all else is at 0 K. Steam and hydrogen's other gaseous compounds are counted only as solids at 0 K, so in a crystal that hydrogen reduces easily the true formation energy is higher. With the Fermi level less than 0.71 eV above the valence-band top, or less than 0.07 eV below the conduction-band bottom, its energy is below zero, so it would form until it had pushed the Fermi level back.", "Only the nearest neighbours are listed, so longer bonds may be left out. HSE06 often makes so wide a gap too narrow, by a few tenths of an eV or, in the widest, by over 2 eV, so levels may lie further from one edge or both than is given, and one just inside the true gap may be missed. The edges' error also passes into the formation energies of charged states, and of those with a shallow or localised carrier."]}, "run_times": {"this_property": ["Our DFT code, r²SCAN single point (16 atoms, 36 k-points): 9 s on 4 vCPUs (Intel Xeon).", "Our DFT code, HSE06 single point with band energies (16 atoms, 32 k-points, bands at 2 k-points): 55 s on 16 vCPUs (Intel Xeon).", "Our DFT code, r²SCAN single point with band energies (16 atoms, 72 k-points, bands at 4 k-points): 16 s on 4 vCPUs (Intel Xeon).", "Our DFT code, r²SCAN DFPT Γ-point phonons, permittivity and Born charges with their ground state (16 atoms, 36 k-points, further k-points of its own for the field's response): 52 s on 16 vCPUs (AMD EPYC).", "pydefect, finite-size charge corrections, 23 runs: 1 to 3 s each on 4 vCPUs (AMD EPYC), summing to 45 s.", "Its runs, timed or not, include those on the perfect crystal, and any on an element, but not those behind its hull of competing phases."]}}